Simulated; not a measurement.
{"formula": "MgInF5", "space_group": "C2/c", "property": "elastic stiffness", "method": {"name": "r²SCAN, from the stresses under strains of about 1% with the atoms relaxed, at 0 K", "program": "dft", "known_error": "In our tests of r²SCAN on semiconductors and insulators without moments, the bulk modulus was typically 6% from the measured one (167 crystals), and the shear modulus 4%, mostly too high (57)."}, "notes": ["The constants are the independent ones, in Voigt's notation, with x along a and y in the plane of a and b.", "The first three moduli are a polycrystal's, as Hill's means of Reuss's and Voigt's bounds, and they give the sound speeds and the Debye temperature. The hydrostatic bulk modulus is a single crystal's, in the limit of zero pressure. The minimum conductivity is Cahill's estimate of what vibrations alone would carry in the same solid fully disordered, at high temperature, and isn't the crystal's.", "An elastically stable crystal can still have unstable vibrations.", "The remaining notes are on the crystal's structure and ground state.", "The gap of a halide in r²SCAN is typically 25 to 35% too narrow, by our tests."], "caution": "Some of these results are doubtful; see the notes after them.", "values": {"bulk_modulus_GPa": 94.2, "shear_modulus_GPa": 41.8, "young_modulus_GPa": 109, "poisson_ratio": 0.31, "elastically_stable": true, "elastic_constants_GPa": {"C11": 201, "C12": 32.2, "C13": 61.5, "C22": 170, "C23": 71.7, "C33": 148, "C44": 39.3, "C55": 68.1, "C66": 24.0, "C15": 61.0, "C25": -25.6, "C35": -19.1, "C46": -6.5}, "density_g_per_cm3": 4.25, "hydrostatic_bulk_modulus_GPa": 94.0, "bulk_modulus_bounds_GPa": [94.0, 94.5], "shear_modulus_bounds_GPa": [33.8, 49.9], "universal_anisotropy_index": 2.4, "bulk_over_shear_modulus": 2.25, "young_moduli_along_x_y_z_GPa": [101, 127, 92.1], "linear_compressibilities_along_x_y_z_per_TPa": [3.66, 3.64, 3.34], "longitudinal_sound_speed_km_per_s": 5.94, "transverse_sound_speed_km_per_s": 3.14, "mean_sound_speed_km_per_s": 3.51, "debye_temperature_K": 443, "minimum_lattice_thermal_conductivity_W_per_m_K": 1.2}, "structure": {"cell": {"a": 8.659, "b": 6.379, "c": 7.274, "beta": 114.39}, "sites": [["Mg", "4a", 0, 0, 0], ["In", "4e", 0, 0.4472, 0.25], ["F", "4e", 0, 0.1085, 0.25], ["F", "8f", 0.0168, 0.3102, 0.9618], ["F", "8f", 0.2452, 0.0404, 0.6316]], "relaxed_in": "r²SCAN", "starting_structure": "a calculated one from the Alexandria database"}, "ground_state": {"method": "r²SCAN", "program": "dft", "energy_above_hull_meV_per_atom": 21, "magnetic_order": "none"}, "notes_on_the_results": {"notes": ["The crystal is so anisotropic that its polycrystal's shear modulus, and what follows from that, is only a rough guide."]}, "run_times": {"this_property": ["r²SCAN relaxation in a fixed cell for the elastic constants, 9 runs (14 atoms, 128 k-points): from 7 s (1 step) to 19 s (5 steps) on 16 vCPUs (AMD EPYC), summing to 2.0 min."]}}